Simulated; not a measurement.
{"formula": "HoNi2B2C", "space_group": "I4/mmm", "property": "relaxed structure and formation energy", "method": {"name": "r²SCAN", "program": "our DFT code", "known_error": "On compounds of trivalent lanthanides with 4f in the core in our tests, it missed measured volumes by 1.5% and five formation enthalpies by 0.1 eV per atom on average. Its competing phases and elements may have used any of our builds. Put on one zero, their energies agreed within 0.13 meV per atom in nine of ten, but about one magnetic run in fifty ended in another state."}, "notes": ["A learned potential took the relaxation's first steps, and DFT finished it. No distortion of lower symmetry was looked for, except any that an order of spins or orbitals brings, so the crystal may be unstable against one.", "The hull is built from a list of measured and predicted phases of these elements, in the same method. Most of those were relaxed by a learned potential and then loosely by DFT, which in a few left the potential's cell as it was.", "The states at the Fermi level are averaged over about 0.1 eV.", "Our list of phases has no other structure of this formula, so none was compared.", "Ho is calculated as trivalent, with its 4f electrons held in the core, so their moment and levels are left out. Its PAW file is pslibrary's, regenerated with an added f projector that was set by agreement with VASP.", "Holding 4f in the core leaves false steps in formation energy from one lanthanide to the next. The energy above the hull mostly cancels these steps. A frozen 4f shell overstates the lanthanides' contraction."], "values": {"formation_energy_eV_per_atom": -0.581, "energy_above_hull_meV_per_atom": 0, "band_gap_eV": 0.0, "states_at_fermi_level_per_eV_per_atom": 0.54, "unenhanced_sommerfeld_coefficient_mJ_per_K2_per_mol_of_atoms": 1.28, "density_g_per_cm3": 8.23, "volume_Å3_per_atom": 10.63, "magnetic_order_without_4f_moments": "none", "dimensions_of_bonding": 3, "is_polar": false, "nearest_neighbours_Å": {"B–C": 1.49, "Ni–B": 2.07, "Ho–C": 2.47}, "neighbours": {"Ho": "4 C at 2.47 Å, 8 B at 2.89 Å, 8 Ni at 3.14 Å and 4 Ho at 3.50 Å", "Ni": "4 B at 2.07 Å, 4 Ni at 2.47 Å and 4 Ho at 3.14 Å [NiB₄ tetrahedron, angles 107 to 115°]", "B": "1 C at 1.49 Å and 4 Ni at 2.07 Å", "C": "2 B at 1.49 Å (180° apart) and 4 Ho at 2.47 Å"}, "lowest_mixture_of_other_formulas": [{"formula": "HoNiBC", "space_group": "P4/nmm", "share_of_atoms": 0.406, "formation_energy_eV_per_atom": -0.64, "structure_is_by_analogy": true}, {"formula": "HoNi12B6", "space_group": "Cmc2_1", "share_of_atoms": 0.344, "formation_energy_eV_per_atom": -0.401, "structure_is_from": "the Materials Project"}, {"formula": "HoB2C2", "space_group": "P4/mbm", "share_of_atoms": 0.163, "formation_energy_eV_per_atom": -0.552, "structure_is_from": "the Materials Project"}, {"formula": "HoNiB4", "space_group": "I4/mmm", "share_of_atoms": 0.087, "formation_energy_eV_per_atom": -0.646, "structure_is_from": "the Materials Project"}], "energy_above_that_mixture_meV_per_atom": -37}, "measured": ["The measured magnetic order of its Ho atoms is antiferromagnetic, with ferromagnetic sheets stacked antiparallel along c, by neutron diffraction, on a powder, at low temperature (Grigereit et al., arXiv:supr-con/9505002, 1995). The calculation holds the 4f electrons of Ho in the core, and so leaves out their moments.", "The measured ordered moment of its Ho atoms is 8.62 μB, at 1.7 K, by neutron diffraction, on a polycrystal (Lynn et al., Physical Review B, 1997). The calculation holds the 4f electrons of Ho in the core, and so leaves out their moments.", "The measured Néel temperature of its Ho atoms is 5.98 K, the highest of three magnetic transitions, by ac calorimetry, on a single crystal (Park et al., arXiv:cond-mat/0307041, 2003). The calculation holds the 4f electrons of Ho in the core, and so leaves out their moments.", "The measured direction of the moments of its Ho atoms is along [110], below about 5 K (quoted by Ramazanoglu et al., arXiv:1405.2109, 2014). The calculation holds the 4f electrons of Ho in the core, and so leaves out their moments.", "The measured resistivity is 43.7 μΩ cm, in the basal plane, at 295 K, by in-plane resistance measurement, on a single crystal (Bhatnagar et al., Physical Review B, 1997).", "The measured superconducting critical temperature is 8.04 K, by ac calorimetry, on a single crystal (Park et al., arXiv:cond-mat/0307041, 2003).", "The measured elastic constants are C₁₁ = 294.7 GPa, C₁₂ = 165.3 GPa, C₃₃ = 282 GPa, C₄₄ = 60.2 GPa and C₆₆ = 151.5 GPa, at 77 K, from the speed of sound, on a single crystal (Masalitin et al., arXiv:cond-mat/0301183, 2003). In a magnet, the spins and their domains can soften a measured modulus.", "A real order can be non-collinear, or repeat over a longer distance than any of the few arrangements that are calculated.", "Measured: band gap 0 eV (a metal, no gap)."], "structure": {"cell": {"a": 3.5, "c": 10.408}, "sites": [["Ho", "2a", 0, 0, 0], ["Ni", "4d", 0, 0.5, 0.25], ["B", "4e", 0, 0, 0.3568], ["C", "2b", 0, 0, 0.5]], "relaxed_in": "r²SCAN", "before_relaxation": {"source": "a calculated one from the Materials Project", "space_group": "I4/mmm", "cell": {"a": 3.53, "c": 10.383}, "sites": [["Ho", "2a", 0, 0, 0], ["Ni", "4d", 0, 0.5, 0.25], ["B", "4e", 0, 0, 0.3565], ["C", "2b", 0, 0, 0.5]]}}, "notes_on_the_results": {"notes": ["Through its 4 C, Ho shares edges with 4 Ho, and corners with 4 Ho (Ho–C–Ho 180°). That count leaves out Ni and B.", "The formation energy is relative to hcp Ho (taken without spin, though weak 5d moments would lower that metal by about 20 meV per atom in r²SCAN with 4f frozen), ferromagnetic fcc Ni, α-rhombohedral B and graphite.", "The relaxed crystal is itself among the listed phases, one from the Materials Project, and the Materials Project or the COD lists a sample in its space group.", "No lower state came from starting with parallel or opposed spins."]}, "run_times": {"relaxation_and_ground_state": ["The learned potential PET-OMat, first guess at the structure, which DFT may not use (6 atoms): 8 s on 4 vCPUs (Intel Xeon).", "Our DFT code, r²SCAN single point, 11 runs: from 5 s (6 atoms, 512 k-points, light settings) to 27 s (12 atoms, 256 k-points, spin-polarised, light settings) on 4 vCPUs (AMD EPYC), summing to 2.5 min.", "Our DFT code, r²SCAN relaxation (6 atoms, 576 k-points, 7 steps): 11 s on 4 vCPUs (AMD EPYC).", "Our DFT code, r²SCAN single point with band energies (6 atoms, 800 k-points, bands at 278 k-points): 14 s on 4 vCPUs (AMD EPYC).", "Together these used 12 vCPU-minutes."]}}